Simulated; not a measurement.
{"material": "LaS on SiGe(001)", "family": "metallic compounds on silicon and germanium", "design": {"semiconductor": "SiGe", "face": "(001)", "contact": "LaS"}, "name": "LaS on SiGe(001)", "semiconductor": "SiGe", "semiconductor_face": "(001)", "contact": "LaS", "contact_structure": "relaxed from COD 1539531", "contact_space_group": "Fm-3m", "spin": "none, so any magnetic order is left out", "terminating_element": null, "segregated_element": null, "method": "Periodic cells of alternating semiconductor and contact, each with two interfaces and its own orientation of the contact, which takes the strain. The learned potential PET-MAD chose each cell's endings and arrangement. Our DFT code then relaxed all but the semiconductor's middle in r²SCAN (PAW, 480 eV). A barrier joins r²SCAN's Fermi level to the bulk's HSE06 band edges through the electrostatic potential in that middle, with spin–orbit coupling in the valence edge. It and the interface energy are means of the cell's two interfaces. The interface energy is against the bulk semiconductor and the strained contact, whose strain energy is the learned potential's, at the chemical potentials given, which are in the middle of any range that is left free, and against the pure element for any added atoms. That with no reservoir has each cell at the potentials that favour it least, of those that the two crystals allow. A relaxation has settled once its forces are under 0.12 eV/Å and the next step promises under 0.03 eV, or once they are under 0.35 eV/Å and two steps have gained under 0.03 eV.", "check_against_measurements": {"summary": "This method failed its comparison with measurements on such contacts. Against published barriers of 12 compound contacts on Si and Ge, half of them sputtered nitrides and most with one reading, it was 0.30 eV off (root mean square). The difference between two contacts was 0.36 eV off, which is worse than the 0.26 eV of predicting none, and had the right sign in only 7 of 18 pairs that differ by 0.2 eV or more. Three of the nitrides, including the worst miss, had an amorphous layer at the interface, which the calculation lacks, but it fails without them too. SiGe and interface energies are unchecked. So these values are this method's, and aren't known to be a real contact's.", "properties": {}}, "notes": ["every interface is clean and at 0 K; the search lets the outer 3 to 4 Å of each crystal mix, which for a reactive metal can take up most or all of the contact, as that may be only 11 Å thick", "the search is short and can miss the lowest arrangement, and the barriers have no image lowering or band bending", "the k-mesh is shifted to leave out the zone's centre, so states at a band's very edge aren't sampled; a negative barrier means that the Fermi level lies in the band, and its size is rough", "VASP supplied the band edges' small steps from the k-mesh to the true extrema, and the spin–orbit shift", "SiGe is an ordered crystal, which stands for the alloy with equal parts"], "caution": "Some of these results are doubtful; see the notes after them.", "electron_barrier_eV": 0.61, "hole_barrier_eV": 0.43, "hse06_band_gap_eV": 1.03, "interface_energy_J_per_m2": 0.5, "interface_energy_with_no_reservoir_J_per_m2": 1.03, "values_are": "means over the cells", "cells_without_a_result": 0, "barrier_standard_error_eV": 0.11, "barrier_standard_error_is": "from these cells' scatter", "chemical_potentials_against_the_elements_eV": {"Si": 0.01, "Ge": 0.01, "La": -2.44, "S": -2.44}, "cells": [{"contact_face": "(100)", "contact_strains_percent": [5.3, 5.3], "area_angstrom2": 76.9, "formula": "Ge50La19S21Si45", "electron_barrier_eV": 0.32, "hole_barrier_eV": 0.72, "interface_energy_J_per_m2": 0.68, "k_mesh": [4, 4, 1], "largest_force_eV_per_angstrom": 0.118, "relaxation_settled": true, "thickest_mixed_layer_angstrom": 0.0, "contact_atoms": 40, "contact_atoms_over_3.6_angstrom_from_the_semiconductors": 32, "structure_from_the_learned_potential": {"lattice_angstrom": [[3.921, 7.841, 0.0], [-7.841, 3.921, 0.0], [4.136, 1.471, 42.775]], "species": ["S", "S", "S", "S", "La", "La", "La", "La", "S", "S", "S", "S", "S", "La", "La", "La", "La", "Ge", "Ge", "Ge", "Ge", "Ge", "Si", "Si", "Si", "Si", "Si", "Ge", "Ge", "Ge", "Ge", "Ge", "Si", "Si", "Si", "Si", "Si", "Ge", "Ge", "Ge", "Ge", "Ge", "Si", "Si", "Si", "Si", "Si", "Ge", "Ge", "Ge", "Ge", "Ge", "Si", "Si", "Si", "Si", "Si", "Ge", "Ge", "Ge", "Ge", "Ge", "Si", "Si", "Si", "Si", "Si", "Ge", "Ge", "Ge", "Ge", "Ge", "Si", "Si", "Si", "Si", "Si", "Ge", "Ge", "Ge", "Ge", "Ge", "Si", "Si", "Si", "Si", "Si", "Ge", "Ge", "Ge", "Ge", "Ge", "Si", "Si", "Si", "Si", "Si", "Ge", "Ge", "Ge", "Ge", "Ge", "Si", "Si", "Si", "Si", "Si", "Ge", "Ge", "Ge", "Ge", "Ge", "La", "La", "La", "La", "S", "S", "S", "S", "La", "La", "La", "S", "S", "S", "S", "La", "La", "La", "La", "S", "S", "S", "S"], "cartesian_positions_angstrom": [[-4.701, 7.164, -19.486], [-2.527, 1.618, -19.471], [-0.526, 5.188, -19.396], [-6.858, 3.42, -19.326], [0.317, 2.41, -19.151], [2.101, 6.409, -18.95], [-3.667, 4.345, -18.916], [-1.92, 8.455, -17.918], [-2.524, 5.876, -16.844], [0.695, 7.672, -16.68], [-4.943, 3.033, -16.636], [-4.468, 9.049, -16.631], [0.581, 2.483, -16.301], [-3.787, 11.525, -15.46], [0.003, 5.236, -15.385], [-4.532, 6.412, -14.953], [0.176, 9.631, -14.362], [-1.938, 7.345, -13.288], [-5.829, 3.909, -13.243], [-2.026, 4.437, -13.226], [1.956, 7.228, -13.15], [1.962, 4.574, -13.1], [-3.876, 11.681, -11.869], [-0.055, 4.064, -11.836], [-3.871, 7.851, -11.829], [-3.944, 4.022, -11.795], [-0.028, 7.698, -11.773], [-0.031, 1.973, -10.556], [0.034, 9.799, -10.496], [-3.826, 9.794, -10.398], [-3.983, 5.934, -10.361], [-0.031, 5.858, -10.27], [-1.942, 1.956, -9.086], [-5.964, 5.902, -9.05], [-1.892, 9.797, -9.027], [2.012, 5.87, -9.021], [-2.014, 5.898, -8.964], [1.99, 7.848, -7.655], [-5.881, 3.932, -7.656], [-1.983, 3.898, -7.64], [-5.896, 7.839, -7.625], [-1.949, 7.86, -7.598], [0.028, 7.842, -6.244], [-3.934, 3.921, -6.244], [-3.929, 7.843, -6.238], [0.012, 0.002, -6.246], [-0.018, 3.922, -6.244], [-3.921, 1.96, -4.852], [-3.921, 5.881, -4.852], [-3.921, 9.802, -4.852], [0.0, 1.96, -4.852], [0.0, 5.881, -4.852], [1.96, 5.881, -3.465], [-1.96, 1.96, -3.465], [-1.96, 5.881, -3.465], [-1.96, 9.802, -3.465], [-5.881, 5.881, -3.465], [1.96, 7.841, -2.079], [-1.96, 3.921, -2.079], [-1.96, 7.841, -2.079], [-5.881, 3.921, -2.079], [1.96, 3.921, -2.079], [-3.921, 7.841, -0.693], [0.0, 0.0, -0.693], [0.0, 3.921, -0.693], [0.0, 7.841, -0.693], [-3.921, 3.921, -0.693], [-3.921, 9.802, 0.693], [0.0, 1.96, 0.693], [0.0, 5.881, 0.693], [-3.921, 1.96, 0.693], [-3.921, 5.881, 0.693], [-1.96, 5.881, 2.079], [-1.96, 9.802, 2.079], [-5.881, 5.881, 2.079], [1.96, 5.881, 2.079], [-1.96, 1.96, 2.079], [-1.96, 7.841, 3.465], [-5.881, 3.921, 3.465], [1.96, 3.921, 3.465], [1.96, 7.841, 3.465], [-1.96, 3.921, 3.465], [0.0, 3.921, 4.852], [0.0, 7.841, 4.852], [-3.921, 3.921, 4.852], [-3.921, 7.841, 4.852], [0.0, 0.0, 4.852], [0.02, 5.869, 6.241], [-3.898, 1.956, 6.241], [-3.94, 5.886, 6.227], [-3.939, 9.806, 6.25], [-0.007, 1.961, 6.261], [-1.967, 5.805, 7.574], [-1.951, 9.845, 7.593], [-5.883, 5.994, 7.647], [-1.962, 1.899, 7.682], [1.954, 5.844, 7.689], [-2.008, 7.807, 8.834], [-5.815, 4.021, 8.944], [-1.944, 3.871, 9.024], [1.983, 7.769, 9.103], [1.918, 3.956, 9.197], [-0.158, 7.752, 10.324], [-7.685, 4.01, 10.406], [-3.905, 3.989, 10.414], [-3.806, 7.876, 10.417], [-0.126, 3.896, 10.613], [-0.502, 9.742, 11.621], [-3.112, 9.831, 11.682], [-3.487, 5.993, 11.882], [-0.737, 5.95, 11.919], [-0.14, 1.88, 11.985], [2.074, 7.095, 12.67], [-2.444, 3.508, 13.366], [-5.929, 6.394, 14.236], [-1.786, 8.894, 14.303], [-4.783, 8.943, 14.749], [-5.081, 3.737, 14.868], [1.14, 8.37, 14.988], [-0.427, 3.827, 15.274], [1.148, 5.819, 16.633], [-1.522, 2.023, 17.319], [-5.36, 3.847, 17.688], [-6.335, 6.63, 17.656], [3.445, 7.12, 17.792], [-0.565, 8.919, 17.711], [-2.634, 4.612, 17.905], [-4.444, 10.754, 20.574], [-0.5, 8.691, 20.476], [-6.358, 6.875, 20.474], [-2.433, 4.83, 20.601], [0.505, 5.818, 20.666], [-3.426, 7.787, 20.655], [-1.462, 1.914, 20.464], [-5.434, 3.878, 20.728]]}, "structure_relaxed_in_r2scan": {"lattice_angstrom": [[3.921, 7.841, 0.0], [-7.841, 3.921, 0.0], [4.136, 1.475, 42.698]], "species": ["S", "S", "S", "S", "La", "La", "La", "La", "S", "S", "S", "S", "S", "La", "La", "La", "La", "Ge", "Ge", "Ge", "Ge", "Ge", "Si", "Si", "Si", "Si", "Si", "Ge", "Ge", "Ge", "Ge", "Ge", "Si", "Si", "Si", "Si", "Si", "Ge", "Ge", "Ge", "Ge", "Ge", "Si", "Si", "Si", "Si", "Si", "Ge", "Ge", "Ge", "Ge", "Ge", "Si", "Si", "Si", "Si", "Si", "Ge", "Ge", "Ge", "Ge", "Ge", "Si", "Si", "Si", "Si", "Si", "Ge", "Ge", "Ge", "Ge", "Ge", "Si", "Si", "Si", "Si", "Si", "Ge", "Ge", "Ge", "Ge", "Ge", "Si", "Si", "Si", "Si", "Si", "Ge", "Ge", "Ge", "Ge", "Ge", "Si", "Si", "Si", "Si", "Si", "Ge", "Ge", "Ge", "Ge", "Ge", "Si", "Si", "Si", "Si", "Si", "Ge", "Ge", "Ge", "Ge", "Ge", "La", "La", "La", "La", "S", "S", "S", "S", "La", "La", "La", "S", "S", "S", "S", "La", "La", "La", "La", "S", "S", "S", "S"], "cartesian_positions_angstrom": [[-4.68, 7.178, -19.42], [-2.524, 1.615, -19.43], [-0.524, 5.185, -19.325], [-6.844, 3.418, -19.3], [0.313, 2.405, -19.192], [2.103, 6.427, -19.01], [-3.65, 4.347, -18.955], [-1.982, 8.438, -18.034], [-2.531, 5.88, -16.828], [0.647, 7.684, -16.688], [-4.957, 3.024, -16.639], [-4.483, 9.066, -16.62], [0.574, 2.483, -16.292], [-3.737, 11.527, -15.448], [-0.011, 5.238, -15.411], [-4.561, 6.442, -14.993], [0.165, 9.604, -14.435], [-1.928, 7.32, -13.284], [-5.804, 3.931, -13.232], [-2.025, 4.428, -13.227], [1.943, 7.215, -13.146], [1.954, 4.585, -13.1], [-3.873, 11.69, -11.86], [-0.049, 4.055, -11.815], [-3.88, 7.842, -11.829], [-3.928, 4.005, -11.776], [-0.019, 7.702, -11.752], [-0.029, 1.97, -10.534], [0.031, 9.789, -10.459], [-3.836, 9.792, -10.397], [-3.974, 5.935, -10.355], [-0.028, 5.853, -10.256], [-1.938, 1.955, -9.064], [-5.952, 5.895, -9.039], [-1.909, 9.796, -9.01], [2.011, 5.866, -9.007], [-2.011, 5.899, -8.954], [1.986, 7.846, -7.645], [-5.882, 3.932, -7.644], [-1.981, 3.901, -7.632], [-5.891, 7.835, -7.62], [-1.95, 7.858, -7.592], [0.024, 7.84, -6.24], [-3.93, 3.921, -6.24], [-3.927, 7.843, -6.233], [0.008, -0.001, -6.241], [-0.013, 3.922, -6.242], [-3.921, 1.96, -4.852], [-3.921, 5.881, -4.852], [-3.921, 9.802, -4.852], [0.0, 1.96, -4.852], [0.0, 5.881, -4.852], [1.96, 5.881, -3.465], [-1.96, 1.96, -3.465], [-1.96, 5.881, -3.465], [-1.96, 9.802, -3.465], [-5.881, 5.881, -3.465], [1.96, 7.841, -2.079], [-1.96, 3.921, -2.079], [-1.96, 7.841, -2.079], [-5.881, 3.921, -2.079], [1.96, 3.921, -2.079], [-3.921, 7.841, -0.693], [0.0, 0.0, -0.693], [0.0, 3.921, -0.693], [0.0, 7.841, -0.693], [-3.921, 3.921, -0.693], [-3.921, 9.802, 0.693], [0.0, 1.96, 0.693], [0.0, 5.881, 0.693], [-3.921, 1.96, 0.693], [-3.921, 5.881, 0.693], [-1.96, 5.881, 2.079], [-1.96, 9.802, 2.079], [-5.881, 5.881, 2.079], [1.96, 5.881, 2.079], [-1.96, 1.96, 2.079], [-1.96, 7.841, 3.465], [-5.881, 3.921, 3.465], [1.96, 3.921, 3.465], [1.96, 7.841, 3.465], [-1.96, 3.921, 3.465], [0.0, 3.921, 4.852], [0.0, 7.841, 4.852], [-3.921, 3.921, 4.852], [-3.921, 7.841, 4.852], [0.0, 0.0, 4.852], [0.02, 5.868, 6.237], [-3.903, 1.956, 6.237], [-3.94, 5.887, 6.222], [-3.938, 9.806, 6.249], [-0.005, 1.962, 6.259], [-1.968, 5.806, 7.562], [-1.949, 9.838, 7.593], [-5.88, 5.972, 7.646], [-1.964, 1.914, 7.669], [1.955, 5.847, 7.684], [-1.994, 7.8, 8.83], [-5.815, 4.002, 8.96], [-1.95, 3.879, 9.02], [1.982, 7.78, 9.093], [1.933, 3.949, 9.188], [-0.155, 7.744, 10.325], [-7.697, 3.986, 10.414], [-3.904, 3.981, 10.422], [-3.783, 7.866, 10.409], [-0.119, 3.895, 10.583], [-0.534, 9.729, 11.624], [-3.102, 9.81, 11.692], [-3.437, 5.988, 11.898], [-0.708, 5.933, 11.938], [-0.12, 1.894, 11.967], [2.105, 7.096, 12.719], [-2.462, 3.464, 13.384], [-5.959, 6.422, 14.282], [-1.775, 8.908, 14.384], [-4.821, 8.97, 14.76], [-5.1, 3.753, 14.826], [1.164, 8.4, 14.979], [-0.461, 3.845, 15.253], [1.137, 5.778, 16.728], [-1.531, 2.024, 17.354], [-5.376, 3.854, 17.683], [-6.347, 6.635, 17.588], [3.461, 7.134, 17.752], [-0.578, 8.946, 17.655], [-2.662, 4.62, 17.822], [-4.46, 10.752, 20.556], [-0.484, 8.704, 20.472], [-6.362, 6.893, 20.459], [-2.403, 4.866, 20.539], [0.507, 5.833, 20.622], [-3.426, 7.806, 20.626], [-1.473, 1.933, 20.427], [-5.429, 3.891, 20.668]]}}, {"contact_face": "(110)", "contact_strains_percent": [-0.1, -5.8], "area_angstrom2": 92.2, "formula": "Ge54La29S28Si48", "electron_barrier_eV": 0.77, "hole_barrier_eV": 0.26, "interface_energy_J_per_m2": 0.87, "rough_electron_barriers_at_the_semiconductors_upper_and_lower_faces_from_the_field_in_its_middle_eV": [0.89, 0.65], "k_mesh": [4, 2, 1], "largest_force_eV_per_angstrom": 0.056, "relaxation_settled": true, "thickest_mixed_layer_angstrom": 0.0, "contact_atoms": 57, "contact_atoms_over_3.6_angstrom_from_the_semiconductors": 44, "structure_from_the_learned_potential": {"lattice_angstrom": [[7.841, 0.0, 0.0], [0.0, 11.762, 0.0], [3.908, -5.841, 40.197]], "species": ["La", "La", "La", "S", "S", "La", "S", "S", "S", "S", "S", "S", "La", "La", "La", "La", "La", "Ge", "Ge", "Ge", "Ge", "Ge", "Ge", "Si", "Si", "Si", "Si", "Si", "Si", "Ge", "Ge", "Ge", "Ge", "Ge", "Ge", "Si", "Si", "Si", "Si", "Si", "Si", "Ge", "Ge", "Ge", "Ge", "Ge", "Ge", "Si", "Si", "Si", "Si", "Si", "Si", "Ge", "Ge", "Ge", "Ge", "Ge", "Ge", "Si", "Si", "Si", "Si", "Si", "Si", "Ge", "Ge", "Ge", "Ge", "Ge", "Ge", "Si", "Si", "Si", "Si", "Si", "Si", "Ge", "Ge", "Ge", "Ge", "Ge", "Ge", "Si", "Si", "Si", "Si", "Si", "Si", "Ge", "Ge", "Ge", "Ge", "Ge", "Ge", "Si", "Si", "Si", "Si", "Si", "Si", "Ge", "Ge", "Ge", "Ge", "Ge", "Ge", "Si", "Si", "Si", "Si", "Si", "Si", "Ge", "Ge", "Ge", "Ge", "Ge", "Ge", "La", "La", "La", "S", "S", "La", "S", "S", "S", "S", "La", "La", "S", "S", "La", "La", "La", "S", "La", "S", "La", "S", "La", "S", "La", "S", "La", "S", "La", "S", "La", "S", "La", "S", "La", "S", "La", "S", "La", "S"], "cartesian_positions_angstrom": [[3.923, 6.618, -15.167], [7.84, 6.619, -15.166], [7.838, 0.755, -15.016], [3.921, 9.579, -15.028], [7.842, 9.565, -15.028], [3.921, 0.76, -14.92], [7.838, 3.697, -14.831], [3.921, 3.689, -14.819], [1.965, 6.658, -13.194], [5.878, 6.658, -13.191], [1.884, 0.702, -12.884], [5.956, 0.701, -12.88], [1.995, 9.456, -12.754], [5.842, 9.458, -12.752], [5.859, 3.86, -12.464], [1.973, 3.863, -12.464], [7.841, 0.282, -10.671], [3.922, 9.59, -10.539], [7.844, 8.994, -10.5], [7.844, 5.616, -10.391], [3.923, 5.313, -10.379], [3.921, 2.65, -10.37], [7.843, 3.083, -10.17], [5.884, 9.681, -9.198], [1.961, 9.686, -9.193], [5.867, 5.799, -9.004], [1.981, 5.8, -9.004], [1.991, 2.173, -9.005], [5.852, 2.168, -9.008], [1.93, 11.758, -7.786], [5.915, 11.753, -7.789], [5.862, 7.816, -7.663], [1.981, 7.817, -7.664], [5.877, 3.973, -7.468], [1.962, 3.976, -7.465], [3.922, 0.001, -6.359], [3.92, 3.926, -6.161], [3.921, 7.84, -6.252], [0.0, 0.005, -6.297], [-0.002, 3.924, -6.166], [0.001, 7.834, -6.279], [3.921, 1.96, -4.852], [3.921, 5.881, -4.852], [3.921, 9.802, -4.852], [0.0, 1.96, -4.852], [0.0, 5.881, -4.852], [0.0, 9.802, -4.852], [5.881, 9.802, -3.465], [5.881, 1.96, -3.465], [5.881, 5.881, -3.465], [1.96, 9.802, -3.465], [1.96, 1.96, -3.465], [1.96, 5.881, -3.465], [5.881, 0.0, -2.079], [5.881, 3.921, -2.079], [5.881, 7.841, -2.079], [1.96, 0.0, -2.079], [1.96, 3.921, -2.079], [1.96, 7.841, -2.079], [0.0, 7.841, -0.693], [0.0, 0.0, -0.693], [0.0, 3.921, -0.693], [3.921, 7.841, -0.693], [3.921, 0.0, -0.693], [3.921, 3.921, -0.693], [0.0, 9.802, 0.693], [0.0, 1.96, 0.693], [0.0, 5.881, 0.693], [3.921, 9.802, 0.693], [3.921, 1.96, 0.693], [3.921, 5.881, 0.693], [1.96, 5.881, 2.079], [1.96, 9.802, 2.079], [1.96, 1.96, 2.079], [5.881, 5.881, 2.079], [5.881, 9.802, 2.079], [5.881, 1.96, 2.079], [1.96, 7.841, 3.465], [1.96, 0.0, 3.465], [1.96, 3.921, 3.465], [5.881, 7.841, 3.465], [5.881, 0.0, 3.465], [5.881, 3.921, 3.465], [3.921, 3.921, 4.852], [3.921, 7.841, 4.852], [3.921, 0.0, 4.852], [7.841, 3.921, 4.852], [7.841, 7.841, 4.852], [7.841, 0.0, 4.852], [3.886, 5.893, 6.226], [3.89, 9.802, 6.277], [3.883, 1.944, 6.23], [7.876, 5.893, 6.226], [7.873, 9.803, 6.278], [7.879, 1.944, 6.23], [5.88, 1.896, 7.524], [5.88, 5.929, 7.523], [5.88, 9.81, 7.618], [1.959, 5.921, 7.687], [1.96, 1.907, 7.701], [1.96, 9.8, 7.783], [5.879, 3.908, 8.738], [5.881, 7.833, 8.952], [5.88, 11.772, 8.985], [1.958, 3.918, 9.022], [1.958, 7.815, 9.219], [1.958, 11.77, 9.242], [4.051, 3.891, 10.242], [7.705, 3.887, 10.244], [4.054, 7.796, 10.507], [7.702, 7.794, 10.512], [4.049, 0.032, 10.543], [7.708, 0.03, 10.546], [4.537, 5.741, 11.742], [7.206, 5.737, 11.744], [4.464, 2.081, 11.8], [7.293, 2.078, 11.804], [4.465, 9.777, 11.846], [7.289, 9.775, 11.851], [1.946, 4.214, 12.657], [1.949, 9.581, 13.982], [5.874, 3.788, 14.01], [1.952, 6.715, 14.409], [1.952, 0.569, 14.431], [5.87, 9.625, 14.538], [5.872, 0.735, 14.58], [5.876, 6.766, 14.654], [7.812, 3.729, 16.374], [3.935, 3.729, 16.372], [3.861, 0.829, 16.467], [0.041, 0.828, 16.469], [3.802, 9.595, 16.508], [0.098, 9.595, 16.509], [3.864, 6.624, 16.541], [0.04, 6.623, 16.546], [5.87, 9.595, 18.737], [1.957, 6.659, 18.732], [5.871, 3.733, 18.663], [1.951, 0.784, 18.657], [1.952, 9.595, 18.774], [5.867, 6.665, 18.685], [1.952, 3.73, 18.649], [5.872, 0.779, 18.611], [3.918, 6.67, 20.897], [7.834, 3.726, 20.797], [3.919, 0.782, 20.794], [7.816, 9.604, 20.896], [7.825, 6.668, 20.879], [3.908, 3.727, 20.799], [7.824, 0.782, 20.795], [3.924, 9.606, 20.898], [1.948, 3.738, 22.937], [5.87, 0.778, 22.92], [1.947, 9.591, 23.036], [5.896, 6.666, 23.075], [5.873, 3.738, 22.936], [1.951, 0.78, 22.912], [5.874, 9.59, 23.045], [1.922, 6.665, 23.068]]}, "structure_relaxed_in_r2scan": {"lattice_angstrom": [[7.841, 0.0, 0.0], [0.0, 11.762, 0.0], [3.913, -5.83, 40.225]], "species": ["La", "La", "La", "S", "S", "La", "S", "S", "S", "S", "S", "S", "La", "La", "La", "La", "La", "Ge", "Ge", "Ge", "Ge", "Ge", "Ge", "Si", "Si", "Si", "Si", "Si", "Si", "Ge", "Ge", "Ge", "Ge", "Ge", "Ge", "Si", "Si", "Si", "Si", "Si", "Si", "Ge", "Ge", "Ge", "Ge", "Ge", "Ge", "Si", "Si", "Si", "Si", "Si", "Si", "Ge", "Ge", "Ge", "Ge", "Ge", "Ge", "Si", "Si", "Si", "Si", "Si", "Si", "Ge", "Ge", "Ge", "Ge", "Ge", "Ge", "Si", "Si", "Si", "Si", "Si", "Si", "Ge", "Ge", "Ge", "Ge", "Ge", "Ge", "Si", "Si", "Si", "Si", "Si", "Si", "Ge", "Ge", "Ge", "Ge", "Ge", "Ge", "Si", "Si", "Si", "Si", "Si", "Si", "Ge", "Ge", "Ge", "Ge", "Ge", "Ge", "Si", "Si", "Si", "Si", "Si", "Si", "Ge", "Ge", "Ge", "Ge", "Ge", "Ge", "La", "La", "La", "S", "S", "La", "S", "S", "S", "S", "La", "La", "S", "S", "La", "La", "La", "S", "La", "S", "La", "S", "La", "S", "La", "S", "La", "S", "La", "S", "La", "S", "La", "S", "La", "S", "La", "S", "La", "S"], "cartesian_positions_angstrom": [[3.92, 6.604, -15.154], [7.84, 6.603, -15.151], [7.84, 0.733, -15.018], [3.92, 9.563, -15.021], [7.84, 9.545, -15.02], [3.918, 0.743, -14.936], [7.838, 3.676, -14.834], [3.92, 3.673, -14.822], [1.965, 6.628, -13.174], [5.875, 6.627, -13.173], [1.878, 0.685, -12.876], [5.961, 0.686, -12.876], [1.996, 9.418, -12.759], [5.843, 9.417, -12.758], [5.863, 3.834, -12.456], [1.973, 3.834, -12.459], [7.839, 0.284, -10.67], [3.92, 9.551, -10.539], [7.84, 8.974, -10.515], [7.841, 5.607, -10.424], [3.919, 5.318, -10.407], [3.919, 2.616, -10.388], [7.84, 3.077, -10.156], [5.882, 9.69, -9.19], [1.957, 9.69, -9.19], [5.861, 5.811, -9.03], [1.979, 5.812, -9.029], [2.006, 2.173, -8.987], [5.833, 2.174, -8.987], [1.925, 11.759, -7.777], [5.915, 11.759, -7.776], [5.87, 7.817, -7.669], [1.97, 7.817, -7.669], [5.877, 3.999, -7.48], [1.963, 3.998, -7.481], [3.92, 0.002, -6.343], [3.92, 3.927, -6.159], [3.92, 7.84, -6.257], [-0.0, 0.01, -6.288], [-0.0, 3.925, -6.163], [-0.0, 7.831, -6.271], [3.921, 1.96, -4.852], [3.921, 5.881, -4.852], [3.921, 9.802, -4.852], [0.0, 1.96, -4.852], [0.0, 5.881, -4.852], [0.0, 9.802, -4.852], [5.881, 9.802, -3.465], [5.881, 1.96, -3.465], [5.881, 5.881, -3.465], [1.96, 9.802, -3.465], [1.96, 1.96, -3.465], [1.96, 5.881, -3.465], [5.881, 0.0, -2.079], [5.881, 3.921, -2.079], [5.881, 7.841, -2.079], [1.96, 0.0, -2.079], [1.96, 3.921, -2.079], [1.96, 7.841, -2.079], [0.0, 7.841, -0.693], [0.0, 0.0, -0.693], [0.0, 3.921, -0.693], [3.921, 7.841, -0.693], [3.921, 0.0, -0.693], [3.921, 3.921, -0.693], [0.0, 9.802, 0.693], [0.0, 1.96, 0.693], [0.0, 5.881, 0.693], [3.921, 9.802, 0.693], [3.921, 1.96, 0.693], [3.921, 5.881, 0.693], [1.96, 5.881, 2.079], [1.96, 9.802, 2.079], [1.96, 1.96, 2.079], [5.881, 5.881, 2.079], [5.881, 9.802, 2.079], [5.881, 1.96, 2.079], [1.96, 7.841, 3.465], [1.96, 0.0, 3.465], [1.96, 3.921, 3.465], [5.881, 7.841, 3.465], [5.881, 0.0, 3.465], [5.881, 3.921, 3.465], [3.921, 3.921, 4.852], [3.921, 7.841, 4.852], [3.921, 0.0, 4.852], [7.841, 3.921, 4.852], [7.841, 7.841, 4.852], [7.841, 0.0, 4.852], [3.886, 5.894, 6.22], [3.888, 9.802, 6.279], [3.886, 1.944, 6.224], [7.875, 5.894, 6.219], [7.872, 9.802, 6.278], [7.874, 1.944, 6.223], [5.88, 1.904, 7.518], [5.881, 5.928, 7.51], [5.88, 9.81, 7.619], [1.959, 5.917, 7.672], [1.959, 1.905, 7.68], [1.958, 9.8, 7.782], [5.88, 3.918, 8.738], [5.879, 7.825, 8.952], [5.879, 11.781, 8.983], [1.959, 3.913, 8.984], [1.958, 7.807, 9.208], [1.958, 11.779, 9.226], [4.042, 3.894, 10.229], [7.717, 3.893, 10.23], [4.05, 7.776, 10.508], [7.707, 7.776, 10.51], [4.043, 0.063, 10.536], [7.714, 0.062, 10.538], [4.564, 5.726, 11.773], [7.188, 5.726, 11.774], [4.488, 2.104, 11.825], [7.266, 2.104, 11.826], [4.481, 9.79, 11.823], [7.272, 9.789, 11.825], [1.954, 4.245, 12.593], [1.954, 9.585, 13.933], [5.875, 3.791, 14.048], [1.952, 6.72, 14.411], [1.952, 0.547, 14.427], [5.874, 9.626, 14.5], [5.874, 0.731, 14.575], [5.876, 6.775, 14.664], [7.812, 3.735, 16.409], [3.934, 3.735, 16.407], [3.859, 0.821, 16.458], [0.047, 0.821, 16.458], [3.822, 9.599, 16.504], [0.084, 9.601, 16.505], [3.859, 6.637, 16.541], [0.046, 6.638, 16.546], [5.873, 9.604, 18.73], [1.956, 6.654, 18.76], [5.872, 3.729, 18.649], [1.954, 0.788, 18.67], [1.953, 9.602, 18.743], [5.869, 6.665, 18.697], [1.954, 3.722, 18.636], [5.872, 0.788, 18.614], [3.921, 6.661, 20.923], [7.837, 3.724, 20.808], [3.92, 0.784, 20.803], [7.828, 9.601, 20.916], [7.823, 6.664, 20.907], [3.909, 3.722, 20.811], [7.826, 0.782, 20.802], [3.918, 9.603, 20.922], [1.95, 3.735, 22.987], [5.872, 0.78, 22.934], [1.948, 9.595, 23.091], [5.896, 6.674, 23.092], [5.874, 3.739, 22.982], [1.953, 0.779, 22.927], [5.876, 9.597, 23.099], [1.928, 6.666, 23.085]]}}, {"contact_face": "(100)", "contact_strains_percent": [-5.8, -5.8], "area_angstrom2": 76.9, "formula": "Ge50La23S26Si45", "electron_barrier_eV": 0.76, "hole_barrier_eV": 0.27, "interface_energy_J_per_m2": 0.15, "rough_electron_barriers_at_the_semiconductors_upper_and_lower_faces_from_the_field_in_its_middle_eV": [0.56, 0.96], "k_mesh": [4, 4, 1], "largest_force_eV_per_angstrom": 0.088, "relaxation_settled": true, "thickest_mixed_layer_angstrom": 0.0, "contact_atoms": 49, "contact_atoms_over_3.6_angstrom_from_the_semiconductors": 40, "structure_from_the_learned_potential": {"lattice_angstrom": [[3.921, 7.841, 0.0], [-7.841, 3.921, 0.0], [3.33, -2.755, 44.043]], "species": ["S", "S", "S", "S", "S", "La", "La", "La", "La", "La", "S", "S", "S", "S", "S", "S", "La", "La", "La", "La", "Ge", "Ge", "Ge", "Ge", "Ge", "Si", "Si", "Si", "Si", "Si", "Ge", "Ge", "Ge", "Ge", "Ge", "Si", "Si", "Si", "Si", "Si", "Ge", "Ge", "Ge", "Ge", "Ge", "Si", "Si", "Si", "Si", "Si", "Ge", "Ge", "Ge", "Ge", "Ge", "Si", "Si", "Si", "Si", "Si", "Ge", "Ge", "Ge", "Ge", "Ge", "Si", "Si", "Si", "Si", "Si", "Ge", "Ge", "Ge", "Ge", "Ge", "Si", "Si", "Si", "Si", "Si", "Ge", "Ge", "Ge", "Ge", "Ge", "Si", "Si", "Si", "Si", "Si", "Ge", "Ge", "Ge", "Ge", "Ge", "Si", "Si", "Si", "Si", "Si", "Ge", "Ge", "Ge", "Ge", "Ge", "Si", "Si", "Si", "Si", "Si", "Ge", "Ge", "Ge", "Ge", "Ge", "La", "La", "La", "La", "S", "S", "S", "S", "S", "La", "La", "La", "La", "La", "S", "S", "S", "S", "S", "La", "La", "La", "La", "La", "S", "S", "S", "S", "S"], "cartesian_positions_angstrom": [[-2.545, 6.199, -19.882], [-4.799, 9.649, -19.939], [-5.628, 3.994, -19.865], [-0.282, 3.1, -19.744], [0.706, 8.714, -19.704], [0.236, 5.902, -19.165], [-2.133, 9.046, -19.072], [-5.216, 6.836, -19.101], [-0.464, 0.433, -18.467], [-2.999, 3.564, -18.47], [-3.531, 7.932, -16.871], [-1.438, 5.433, -16.785], [-6.189, 5.623, -16.803], [1.811, 6.221, -16.726], [-5.156, 2.544, -16.67], [-1.816, 1.882, -16.578], [-0.033, 8.042, -15.525], [0.099, 3.579, -15.405], [-3.81, 5.674, -15.027], [-3.636, 10.123, -14.97], [-2.045, 7.87, -13.322], [1.994, 8.445, -13.218], [-2.023, 3.34, -13.204], [-5.904, 4.46, -13.137], [-5.782, 7.293, -13.112], [-0.046, 7.923, -11.946], [-0.008, 3.803, -11.862], [-3.848, 7.778, -11.784], [-3.927, 3.936, -11.793], [-0.026, 0.129, -11.784], [0.017, 5.892, -10.573], [-3.95, 9.824, -10.477], [-0.088, 9.802, -10.425], [-3.823, 5.861, -10.343], [0.003, 1.988, -10.297], [1.929, 5.892, -9.093], [-2.013, 9.811, -9.029], [-1.862, 5.877, -9.027], [-2.021, 1.973, -9.023], [-5.835, 5.881, -8.996], [1.939, 7.836, -7.656], [1.972, 3.946, -7.649], [-1.954, 7.844, -7.64], [-1.948, 3.924, -7.623], [-5.887, 3.917, -7.616], [-0.003, 7.844, -6.242], [-3.918, 3.923, -6.239], [-3.917, 7.844, -6.248], [-0.019, 0.0, -6.248], [0.014, 3.918, -6.243], [-3.921, 1.96, -4.852], [-3.921, 5.881, -4.852], [-3.921, 9.802, -4.852], [0.0, 1.96, -4.852], [0.0, 5.881, -4.852], [1.96, 5.881, -3.465], [-1.96, 1.96, -3.465], [-1.96, 5.881, -3.465], [-1.96, 9.802, -3.465], [-5.881, 5.881, -3.465], [1.96, 7.841, -2.079], [-1.96, 3.921, -2.079], [-1.96, 7.841, -2.079], [-5.881, 3.921, -2.079], [1.96, 3.921, -2.079], [-3.921, 7.841, -0.693], [0.0, 0.0, -0.693], [0.0, 3.921, -0.693], [0.0, 7.841, -0.693], [-3.921, 3.921, -0.693], [-3.921, 9.802, 0.693], [0.0, 1.96, 0.693], [0.0, 5.881, 0.693], [-3.921, 1.96, 0.693], [-3.921, 5.881, 0.693], [-1.96, 5.881, 2.079], [-1.96, 9.802, 2.079], [-5.881, 5.881, 2.079], [1.96, 5.881, 2.079], [-1.96, 1.96, 2.079], [-1.96, 7.841, 3.465], [-5.881, 3.921, 3.465], [1.96, 3.921, 3.465], [1.96, 7.841, 3.465], [-1.96, 3.921, 3.465], [0.0, 3.921, 4.852], [0.0, 7.841, 4.852], [-3.921, 3.921, 4.852], [-3.921, 7.841, 4.852], [0.0, 0.0, 4.852], [0.014, 5.88, 6.254], [-3.921, 1.95, 6.259], [-3.898, 5.873, 6.225], [-3.927, 9.804, 6.243], [-0.03, 1.97, 6.239], [-5.879, 5.917, 7.564], [-1.976, 9.745, 7.636], [-1.951, 5.808, 7.64], [1.971, 5.958, 7.663], [-1.971, 1.956, 7.685], [-5.92, 3.946, 8.888], [-5.847, 7.878, 8.952], [-1.977, 7.738, 9.012], [-1.96, 3.888, 9.121], [1.97, 7.89, 9.142], [-4.07, 3.958, 10.386], [-3.944, 7.751, 10.415], [0.114, 3.922, 10.427], [-7.729, 3.972, 10.452], [-0.068, 7.811, 10.462], [-3.447, 9.748, 11.678], [-0.626, 9.823, 11.723], [0.112, 5.853, 11.84], [0.516, 1.994, 11.893], [-4.429, 5.852, 11.907], [-2.028, 3.862, 12.982], [-5.463, 8.33, 13.731], [-6.353, 3.605, 13.918], [-0.112, 7.835, 13.996], [2.621, 7.215, 15.124], [-3.645, 2.807, 15.249], [-0.36, 5.086, 15.207], [-2.701, 8.528, 15.272], [-5.976, 5.994, 15.517], [-1.908, 3.934, 17.305], [1.211, 6.31, 17.452], [0.459, 0.848, 17.739], [-4.246, 7.132, 17.416], [-1.166, 9.501, 17.65], [-2.306, 1.236, 18.321], [-1.54, 6.655, 18.314], [-3.958, 9.815, 18.451], [-4.541, 4.438, 18.446], [0.817, 3.643, 18.425], [-1.524, 6.717, 21.221], [-3.846, 9.861, 21.409], [-2.314, 1.238, 21.295], [-4.683, 4.347, 21.38], [0.817, 3.566, 21.306], [-1.128, 9.465, 20.778], [0.426, 0.828, 20.807], [-1.933, 3.986, 21.683], [-4.269, 7.104, 21.66], [1.235, 6.323, 21.496]]}, "structure_relaxed_in_r2scan": {"lattice_angstrom": [[3.921, 7.841, 0.0], [-7.841, 3.921, 0.0], [3.338, -2.75, 44.073]], "species": ["S", "S", "S", "S", "S", "La", "La", "La", "La", "La", "S", "S", "S", "S", "S", "S", "La", "La", "La", "La", "Ge", "Ge", "Ge", "Ge", "Ge", "Si", "Si", "Si", "Si", "Si", "Ge", "Ge", "Ge", "Ge", "Ge", "Si", "Si", "Si", "Si", "Si", "Ge", "Ge", "Ge", "Ge", "Ge", "Si", "Si", "Si", "Si", "Si", "Ge", "Ge", "Ge", "Ge", "Ge", "Si", "Si", "Si", "Si", "Si", "Ge", "Ge", "Ge", "Ge", "Ge", "Si", "Si", "Si", "Si", "Si", "Ge", "Ge", "Ge", "Ge", "Ge", "Si", "Si", "Si", "Si", "Si", "Ge", "Ge", "Ge", "Ge", "Ge", "Si", "Si", "Si", "Si", "Si", "Ge", "Ge", "Ge", "Ge", "Ge", "Si", "Si", "Si", "Si", "Si", "Ge", "Ge", "Ge", "Ge", "Ge", "Si", "Si", "Si", "Si", "Si", "Ge", "Ge", "Ge", "Ge", "Ge", "La", "La", "La", "La", "S", "S", "S", "S", "S", "La", "La", "La", "La", "La", "S", "S", "S", "S", "S", "La", "La", "La", "La", "La", "S", "S", "S", "S", "S"], "cartesian_positions_angstrom": [[-2.54, 6.216, -19.891], [-4.81, 9.621, -19.942], [-5.632, 3.982, -19.871], [-0.281, 3.109, -19.769], [0.688, 8.709, -19.735], [0.232, 5.904, -19.137], [-2.142, 9.045, -19.044], [-5.224, 6.813, -19.088], [-0.486, 0.441, -18.481], [-2.983, 3.559, -18.501], [-3.591, 7.921, -16.891], [-1.434, 5.434, -16.787], [-6.255, 5.615, -16.808], [1.819, 6.261, -16.742], [-5.127, 2.547, -16.661], [-1.828, 1.907, -16.593], [0.024, 8.067, -15.444], [0.076, 3.58, -15.343], [-3.82, 5.652, -15.038], [-3.612, 10.115, -14.944], [-2.058, 7.834, -13.319], [2.026, 8.444, -13.2], [-2.047, 3.351, -13.187], [-5.904, 4.465, -13.133], [-5.772, 7.254, -13.101], [-0.035, 7.908, -11.926], [-0.016, 3.8, -11.845], [-3.857, 7.769, -11.757], [-3.94, 3.936, -11.766], [-0.013, 0.118, -11.755], [0.023, 5.884, -10.555], [-3.948, 9.817, -10.454], [-0.085, 9.791, -10.413], [-3.833, 5.852, -10.322], [0.007, 1.988, -10.284], [1.933, 5.886, -9.073], [-2.009, 9.808, -9.013], [-1.866, 5.871, -9.015], [-2.017, 1.971, -9.01], [-5.836, 5.878, -8.975], [1.939, 7.835, -7.648], [1.972, 3.943, -7.636], [-1.953, 7.839, -7.633], [-1.95, 3.922, -7.617], [-5.887, 3.914, -7.607], [-0.002, 7.844, -6.239], [-3.918, 3.923, -6.235], [-3.914, 7.842, -6.244], [-0.017, -0.0, -6.245], [0.01, 3.916, -6.24], [-3.921, 1.96, -4.852], [-3.921, 5.881, -4.852], [-3.921, 9.802, -4.852], [0.0, 1.96, -4.852], [0.0, 5.881, -4.852], [1.96, 5.881, -3.465], [-1.96, 1.96, -3.465], [-1.96, 5.881, -3.465], [-1.96, 9.802, -3.465], [-5.881, 5.881, -3.465], [1.96, 7.841, -2.079], [-1.96, 3.921, -2.079], [-1.96, 7.841, -2.079], [-5.881, 3.921, -2.079], [1.96, 3.921, -2.079], [-3.921, 7.841, -0.693], [0.0, 0.0, -0.693], [0.0, 3.921, -0.693], [0.0, 7.841, -0.693], [-3.921, 3.921, -0.693], [-3.921, 9.802, 0.693], [0.0, 1.96, 0.693], [0.0, 5.881, 0.693], [-3.921, 1.96, 0.693], [-3.921, 5.881, 0.693], [-1.96, 5.881, 2.079], [-1.96, 9.802, 2.079], [-5.881, 5.881, 2.079], [1.96, 5.881, 2.079], [-1.96, 1.96, 2.079], [-1.96, 7.841, 3.465], [-5.881, 3.921, 3.465], [1.96, 3.921, 3.465], [1.96, 7.841, 3.465], [-1.96, 3.921, 3.465], [0.0, 3.921, 4.852], [0.0, 7.841, 4.852], [-3.921, 3.921, 4.852], [-3.921, 7.841, 4.852], [0.0, 0.0, 4.852], [0.009, 5.88, 6.245], [-3.923, 1.95, 6.248], [-3.903, 5.873, 6.214], [-3.932, 9.805, 6.233], [-0.027, 1.973, 6.231], [-5.877, 5.923, 7.551], [-1.98, 9.746, 7.615], [-1.959, 5.823, 7.623], [1.966, 5.952, 7.647], [-1.97, 1.951, 7.662], [-5.926, 3.944, 8.859], [-5.845, 7.88, 8.946], [-1.977, 7.75, 9.005], [-1.967, 3.889, 9.089], [1.965, 7.889, 9.119], [-4.076, 3.948, 10.36], [-3.949, 7.771, 10.414], [0.102, 3.916, 10.409], [-7.727, 3.964, 10.416], [-0.063, 7.808, 10.449], [-3.41, 9.763, 11.678], [-0.671, 9.831, 11.708], [0.118, 5.847, 11.835], [0.552, 1.985, 11.884], [-4.479, 5.845, 11.893], [-2.01, 3.89, 13.018], [-5.442, 8.351, 13.77], [-6.306, 3.585, 13.97], [-0.088, 7.832, 14.012], [2.64, 7.213, 15.126], [-3.608, 2.803, 15.252], [-0.354, 5.075, 15.2], [-2.687, 8.53, 15.269], [-5.943, 5.993, 15.506], [-1.914, 3.939, 17.362], [1.214, 6.318, 17.464], [0.455, 0.85, 17.738], [-4.253, 7.125, 17.471], [-1.164, 9.496, 17.658], [-2.308, 1.232, 18.326], [-1.535, 6.66, 18.324], [-3.953, 9.821, 18.456], [-4.559, 4.426, 18.454], [0.81, 3.647, 18.432], [-1.524, 6.716, 21.264], [-3.847, 9.865, 21.403], [-2.314, 1.235, 21.32], [-4.684, 4.348, 21.387], [0.822, 3.573, 21.333], [-1.126, 9.461, 20.8], [0.425, 0.834, 20.82], [-1.932, 3.979, 21.659], [-4.266, 7.106, 21.648], [1.233, 6.325, 21.522]]}}, {"contact_face": "(100)", "contact_strains_percent": [-5.8, -5.8], "area_angstrom2": 61.5, "formula": "Ge36La18S20Si32", "electron_barrier_eV": 0.57, "hole_barrier_eV": 0.46, "interface_energy_J_per_m2": 0.31, "rough_electron_barriers_at_the_semiconductors_upper_and_lower_faces_from_the_field_in_its_middle_eV": [0.64, 0.51], "k_mesh": [4, 4, 1], "largest_force_eV_per_angstrom": 0.078, "relaxation_settled": true, "thickest_mixed_layer_angstrom": 0.0, "contact_atoms": 38, "contact_atoms_over_3.6_angstrom_from_the_semiconductors": 31, "structure_from_the_learned_potential": {"lattice_angstrom": [[7.841, 0.0, 0.0], [0.0, 7.841, 0.0], [1.976, 3.905, 41.042]], "species": ["S", "S", "S", "S", "La", "La", "La", "La", "S", "S", "S", "S", "La", "La", "La", "La", "Ge", "Ge", "Ge", "Ge", "Si", "Si", "Si", "Si", "Ge", "Ge", "Ge", "Ge", "Si", "Si", "Si", "Si", "Ge", "Ge", "Ge", "Ge", "Si", "Si", "Si", "Si", "Ge", "Ge", "Ge", "Ge", "Si", "Si", "Si", "Si", "Ge", "Ge", "Ge", "Ge", "Si", "Si", "Si", "Si", "Ge", "Ge", "Ge", "Ge", "Si", "Si", "Si", "Si", "Ge", "Ge", "Ge", "Ge", "Si", "Si", "Si", "Si", "Ge", "Ge", "Ge", "Ge", "Si", "Si", "Si", "Si", "Ge", "Ge", "Ge", "Ge", "La", "La", "La", "S", "S", "S", "S", "La", "La", "La", "S", "S", "S", "S", "La", "La", "La", "La", "S", "S", "S", "S"], "cartesian_positions_angstrom": [[5.877, 1.975, -16.686], [1.957, 1.974, -16.689], [5.876, 5.875, -16.686], [1.957, 5.876, -16.683], [7.838, 0.003, -16.624], [3.918, 0.003, -16.521], [7.838, 3.924, -16.413], [3.917, 3.924, -16.41], [7.837, 0.006, -13.755], [3.916, 0.006, -13.697], [7.836, 3.926, -13.475], [3.916, 3.926, -13.465], [1.954, 5.933, -12.707], [5.88, 5.933, -12.706], [1.953, 1.918, -12.706], [5.879, 1.918, -12.706], [7.844, 6.546, -10.372], [3.923, 6.546, -10.372], [3.922, 1.314, -10.37], [7.843, 1.314, -10.371], [1.963, 6.001, -9.041], [5.883, 6.001, -9.041], [5.882, 1.851, -9.037], [1.963, 1.851, -9.036], [5.882, 3.927, -7.752], [1.961, 3.926, -7.751], [5.88, 7.844, -7.526], [1.959, 7.844, -7.526], [3.921, 3.922, -6.305], [3.919, 0.001, -6.194], [0.0, 3.922, -6.305], [-0.002, 0.001, -6.194], [3.921, 5.881, -4.852], [3.921, 1.96, -4.852], [0.0, 5.881, -4.852], [0.0, 1.96, -4.852], [5.881, 1.96, -3.465], [5.881, 5.881, -3.465], [1.96, 1.96, -3.465], [1.96, 5.881, -3.465], [5.881, 3.921, -2.079], [5.881, 0.0, -2.079], [1.96, 3.921, -2.079], [1.96, 0.0, -2.079], [0.0, 0.0, -0.693], [0.0, 3.921, -0.693], [3.921, 0.0, -0.693], [3.921, 3.921, -0.693], [0.0, 1.96, 0.693], [0.0, 5.881, 0.693], [3.921, 1.96, 0.693], [3.921, 5.881, 0.693], [1.96, 5.881, 2.079], [1.96, 1.96, 2.079], [5.881, 5.881, 2.079], [5.881, 1.96, 2.079], [1.96, 0.0, 3.465], [1.96, 3.921, 3.465], [5.881, 0.0, 3.465], [5.881, 3.921, 3.465], [3.921, 3.921, 4.852], [3.921, 0.0, 4.852], [7.841, 3.921, 4.852], [7.841, 0.0, 4.852], [3.959, 5.877, 6.243], [3.959, 1.962, 6.243], [7.802, 5.877, 6.243], [7.802, 1.962, 6.243], [1.959, 1.984, 7.546], [1.96, 5.851, 7.546], [5.879, 5.856, 7.732], [5.879, 1.975, 7.733], [1.959, 7.837, 8.832], [1.96, 3.916, 8.928], [5.877, 7.834, 9.146], [5.879, 3.914, 9.208], [0.159, 7.835, 10.393], [3.754, 7.835, 10.397], [0.142, 3.914, 10.473], [3.776, 3.914, 10.477], [0.624, 5.908, 11.822], [0.622, 1.92, 11.823], [3.291, 5.907, 11.827], [3.29, 1.917, 11.828], [5.878, -0.004, 12.857], [0.033, 3.916, 14.194], [3.904, 3.914, 14.192], [5.888, 5.917, 14.968], [5.888, 1.914, 14.969], [1.969, 5.589, 15.496], [1.97, 2.24, 15.496], [5.891, -0.006, 17.264], [1.971, -0.004, 17.298], [1.972, 3.916, 17.843], [3.939, 6.015, 18.421], [3.94, 1.814, 18.423], [7.84, 1.817, 18.421], [7.843, 6.017, 18.425], [3.945, 5.889, 21.236], [3.945, 1.931, 21.238], [0.001, 5.89, 21.239], [0.001, 1.931, 21.234], [1.973, -0.01, 21.661], [1.973, 3.911, 21.3], [5.893, -0.009, 21.65], [5.894, 3.911, 21.572]]}, "structure_relaxed_in_r2scan": {"lattice_angstrom": [[7.841, 0.0, 0.0], [0.0, 7.841, 0.0], [1.976, 3.908, 41.151]], "species": ["S", "S", "S", "S", "La", "La", "La", "La", "S", "S", "S", "S", "La", "La", "La", "La", "Ge", "Ge", "Ge", "Ge", "Si", "Si", "Si", "Si", "Ge", "Ge", "Ge", "Ge", "Si", "Si", "Si", "Si", "Ge", "Ge", "Ge", "Ge", "Si", "Si", "Si", "Si", "Ge", "Ge", "Ge", "Ge", "Si", "Si", "Si", "Si", "Ge", "Ge", "Ge", "Ge", "Si", "Si", "Si", "Si", "Ge", "Ge", "Ge", "Ge", "Si", "Si", "Si", "Si", "Ge", "Ge", "Ge", "Ge", "Si", "Si", "Si", "Si", "Ge", "Ge", "Ge", "Ge", "Si", "Si", "Si", "Si", "Ge", "Ge", "Ge", "Ge", "La", "La", "La", "S", "S", "S", "S", "La", "La", "La", "S", "S", "S", "S", "La", "La", "La", "La", "S", "S", "S", "S"], "cartesian_positions_angstrom": [[5.881, 1.97, -16.721], [1.954, 1.97, -16.723], [5.881, 5.873, -16.722], [1.954, 5.874, -16.718], [7.838, 0.001, -16.699], [3.918, 0.001, -16.582], [7.838, 3.922, -16.43], [3.918, 3.922, -16.453], [7.838, 0.003, -13.823], [3.918, 0.003, -13.739], [7.839, 3.922, -13.5], [3.918, 3.922, -13.509], [1.954, 5.932, -12.774], [5.882, 5.932, -12.772], [1.955, 1.914, -12.771], [5.882, 1.914, -12.771], [7.84, 6.521, -10.368], [3.919, 6.521, -10.366], [3.919, 1.323, -10.364], [7.84, 1.324, -10.366], [1.96, 6.001, -9.026], [5.879, 6.001, -9.026], [5.879, 1.843, -9.025], [1.959, 1.843, -9.024], [5.881, 3.922, -7.745], [1.959, 3.922, -7.745], [5.881, 7.842, -7.513], [1.959, 7.842, -7.512], [3.92, 3.921, -6.305], [3.92, 0.0, -6.182], [-0.001, 3.921, -6.304], [-0.001, 0.0, -6.181], [3.921, 5.881, -4.852], [3.921, 1.96, -4.852], [0.0, 5.881, -4.852], [0.0, 1.96, -4.852], [5.881, 1.96, -3.465], [5.881, 5.881, -3.465], [1.96, 1.96, -3.465], [1.96, 5.881, -3.465], [5.881, 3.921, -2.079], [5.881, 0.0, -2.079], [1.96, 3.921, -2.079], [1.96, 0.0, -2.079], [0.0, 0.0, -0.693], [0.0, 3.921, -0.693], [3.921, 0.0, -0.693], [3.921, 3.921, -0.693], [0.0, 1.96, 0.693], [0.0, 5.881, 0.693], [3.921, 1.96, 0.693], [3.921, 5.881, 0.693], [1.96, 5.881, 2.079], [1.96, 1.96, 2.079], [5.881, 5.881, 2.079], [5.881, 1.96, 2.079], [1.96, 0.0, 3.465], [1.96, 3.921, 3.465], [5.881, 0.0, 3.465], [5.881, 3.921, 3.465], [3.921, 3.921, 4.852], [3.921, 0.0, 4.852], [7.841, 3.921, 4.852], [7.841, 0.0, 4.852], [3.959, 5.878, 6.243], [3.959, 1.962, 6.243], [7.802, 5.878, 6.243], [7.802, 1.962, 6.243], [1.96, 1.987, 7.542], [1.96, 5.85, 7.542], [5.88, 5.854, 7.728], [5.88, 1.981, 7.728], [1.96, 7.838, 8.829], [1.961, 3.918, 8.926], [5.88, 7.838, 9.13], [5.881, 3.917, 9.198], [0.166, 7.836, 10.386], [3.754, 7.836, 10.387], [0.139, 3.917, 10.47], [3.782, 3.916, 10.471], [0.622, 5.916, 11.848], [0.621, 1.916, 11.847], [3.299, 5.915, 11.848], [3.299, 1.916, 11.848], [5.882, -0.005, 12.881], [0.021, 3.915, 14.186], [3.91, 3.915, 14.185], [5.886, 5.924, 14.969], [5.886, 1.906, 14.97], [1.967, 5.588, 15.488], [1.967, 2.241, 15.488], [5.89, -0.007, 17.268], [1.969, -0.007, 17.283], [1.969, 3.914, 17.847], [3.93, 6.027, 18.411], [3.93, 1.8, 18.411], [7.849, 1.801, 18.411], [7.849, 6.027, 18.412], [3.947, 5.893, 21.231], [3.947, 1.928, 21.231], [-0.003, 5.894, 21.232], [-0.004, 1.927, 21.231], [1.972, -0.01, 21.738], [1.972, 3.91, 21.219], [5.892, -0.01, 21.686], [5.893, 3.91, 21.643]]}}], "notes_on_the_results": {"notes": ["at hole barriers under 0.13 eV the Fermi level is inside r²SCAN's own valence band, whose holes may hold the barrier up", "the search could add or remove atoms at the chemical potentials given, as if from a reservoir, and the interface energy includes what that gained; had the two crystals been their only source, with pure elements left over, the same cells would give 1.03 J/m², or less if those elements reacted in turn"]}, "run_times": ["structure search with the learned potential PET-MAD, 5 runs (106 to 159 atoms): 412 to 634 s each on 16 vCPUs (AMD EPYC, Intel Xeon).", "r²SCAN relaxation in our DFT code, 4 runs (106 to 159 atoms): 76 to 167 s each on 16 vCPUs (AMD EPYC).", "r²SCAN single point in our DFT code (135 atoms): 875 s on 16 vCPUs (AMD EPYC).", "r²SCAN single point in our DFT code, 3 runs (106 to 159 atoms): 93 to 183 s each on 16 vCPUs (AMD EPYC)."]}